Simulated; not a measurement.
{"formula": "C14H12N2O3", "space_group": "P-1", "property": "Bader charges", "method": {"name": "r²SCAN+rVV10, with Bader's analysis of the density", "program": "our DFT code", "known_error": "In our tests on over 100 crystals, our DFT code's and VASP's mean charges of an element differed by 0.01 e in the median, and by about 0.3 e at most, in perchlorates, where our DFT code's match a calculation with all the electrons."}, "notes": ["Sites are numbered by element in the order of the structure's list, and are given only where an element's atoms differ by 0.05 e or more.", "A Bader charge is not an oxidation state: in a salt it's usually smaller, and in an alloy it also counts how the atoms share the space.", "Our own script averages the atoms' charges, and gives any maximum of the density on a bond between two like atoms of a non-metal or metalloid to those atoms.", "The remaining notes are on the crystal's structure and ground state.", "In a crystal of molecules, the gap in r²SCAN+rVV10 was typically 35 to 45% narrower than by G₀W₀ in our tests."], "values": {"mean_charges_e": {"C": 0.34, "H": 0.12, "O": -1.2, "N": -1.32}, "charges_of_unlike_sites_e": {"C1": 1.64, "C2": -0.03, "C3": -0.05, "C4": 1.52, "C5": -0.02, "C6": -0.03, "C7": -0.01, "C8": 0.39, "C9": -0.03, "C10": -0.04, "C11": 0.54, "C12": 0.99, "C13": -0.04, "C14": -0.03, "H1": 0.12, "H2": 0.06, "H3": 0.07, "H4": 0.06, "H5": 0.09, "H6": 0.08, "H7": 0.5, "H8": 0.11, "H9": 0.09, "H10": 0.1, "H11": 0.09, "H12": 0.09, "O1": -1.22, "O2": -1.23, "O3": -1.15}, "mean_basin_volumes_Å3": {"C": 9.4, "H": 5.4, "O": 15.9, "N": 14.0}}, "structure": {"cell": {"a": 5.703, "b": 7.66, "c": 13.351, "alpha": 90.18, "beta": 100.6, "gamma": 108.01}, "sites": [["C", "2i", -0.0013, 0.2224, 0.4833], ["C", "2i", 0.0162, 0.3255, 0.5802], ["C", "2i", 0.042, 0.4974, 0.7674], ["C", "2i", 0.0466, 0.5962, 0.8646], ["C", "2i", 0.1881, 0.6158, 0.2871], ["C", "2i", 0.2014, 0.7044, 0.3794], ["C", "2i", 0.2296, 0.8564, 0.0512], ["C", "2i", 0.2273, 0.1629, 0.3637], ["C", "2i", 0.2449, 0.4445, 0.6326], ["C", "2i", 0.2591, 0.5274, 0.7271], ["C", "2i", 0.3207, 0.1567, 0.8424], ["C", "2i", 0.3431, 0.7287, 0.0258], ["C", "2i", 0.3572, 0.9841, 0.1321], ["C", "2i", 0.4119, 0.02, 0.8136], ["H", "2i", 0.049, 0.8536, 0.0077], ["H", "2i", 0.0893, 0.0267, 0.3568], ["H", "2i", 0.1875, 0.237, 0.2963], ["H", "2i", 0.1441, 0.1686, 0.801], ["H", "2i", 0.2754, 0.0872, 0.1514], ["H", "2i", 0.3547, 0.6359, 0.2549], ["H", "2i", 0.3457, 0.5161, 0.9321], ["H", "2i", 0.3781, 0.7978, 0.4205], ["H", "2i", 0.3082, 0.9246, 0.7488], ["H", "2i", 0.411, 0.4702, 0.5995], ["H", "2i", 0.4167, 0.1535, 0.3747], ["H", "2i", 0.4387, 0.6146, 0.7694], ["O", "2i", 0.1183, 0.335, 0.1284], ["O", "2i", 0.1928, 0.8909, 0.5619], ["O", "2i", 0.2194, 0.2647, 0.4532], ["N", "2i", 0.2486, 0.6067, 0.9399], ["N", "2i", 0.4394, 0.2813, 0.9202]], "relaxed_in": "r²SCAN+rVV10", "starting_structure": "a measured one from the Crystallography Open Database"}, "ground_state": {"method": "r²SCAN+rVV10", "program": "our DFT code", "energy_above_hull_meV_per_atom": 198, "magnetic_order": "none"}, "notes_on_the_results": {"notes": ["The remaining notes are on the crystal's structure and ground state.", "Its volume ends 5% smaller than in the measured structure from which it began. The calculation leaves out thermal and zero-point expansion."]}, "run_times": {"this_property": ["Our DFT code, r²SCAN+rVV10 single point with Bader charges (62 atoms, 96 k-points): 57 s on 16 vCPUs (Intel Xeon)."]}}